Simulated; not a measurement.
{"material": "amorphous Zn₅₁In₄₀Sn₉ oxide", "family": "amorphous oxide semiconductors", "design": {"base": "Zn", "second": "In", "second_percent": 40, "third": "Sn", "third_percent": 9, "fourth": null, "fourth_percent": 0}, "nominal_atomic_percent": {"In": 17.47, "O": 56.33, "Sn": 3.93, "Zn": 22.27}, "method": "One cell of this glass, which learned potentials quenched from the melt and DFT then relaxed. One cell's values scatter about the glass's. Springs kept the hot anions from pairing. So fast a quench leaves more disorder than a real glass has, and the composition may really crystallise or unmix. VASP then calculated the cells in r²SCAN+rVV10 at one k-point, without spin. A cell counts as relaxed if no force is over 0.15 eV/Å. A learned potential proposes how the ions follow a strain or a field, and directions in which it slides are pinned. That can leave one cell's modulus a fifth too high. The moduli are Voigt's averages, an upper bound. Neighbours are counted within 1.32 times the cation's usual distance to its three nearest anions, and their means are over the cations. The mean bond length averages each kind of bond's median. The formation energy is from the elements' crystals and molecules, whose runs had their own cutoff and k-meshes, with no correction. The electrons' responses are plain r²SCAN's. The spectrum is of independent electrons on a finer mesh, with the empty bands raised by HSE06's shift. Tauc's line is fitted where α is 30,000 to 200,000 per cm, and no gap is given where it ends well below the cells' lowest transitions. The index is at 633 nm, from ε∞ in a finite field, with that spectrum's dispersion.", "check_against_measurements": {"summary": "Against measurements on dense films and bulk glasses of oxides and oxynitrides, this method's mean error, and its root-mean-square error in a change, were: density 1% low and 5% (45 cases); Young's modulus 18% low and 21% (29 cases); index 1% high and 3% (34 cases); dielectric constant κ 3% low and 37% (76 cases); Tauc gap 13% low and 23% (31 cases, and 1 with no value). Over amorphous materials of all sorts, they were 1% high and 2% for 50 bond lengths, and 1% high and 13% for 53 coordination numbers. No formation energy or thermal conductivity was compared.", "properties": {"density": {"bar": "met", "least_change_taken_as_resolved": "12%"}, "Young's modulus": {"bar": "missed, with an error in a change of 21% (23% among films), against a bar of 11% and 64% for predicting no change", "least_change_taken_as_resolved": "26%"}, "refractive index": {"bar": "missed, with an error in a change of 4.1% among films, against a bar of 3.5% and 19% for predicting no change", "least_change_taken_as_resolved": "7%"}, "dielectric constant κ": {"bar": "missed, with an error in a change of 37% (45% among films), against a bar of 15% and 90% for predicting no change", "least_change_taken_as_resolved": "57%"}, "mean bond length": {"bar": "missed, with an error in a change of 2.7% among films, against a bar of 2% and 22% for predicting no change", "least_change_taken_as_resolved": "4%"}, "mean coordination number": {"bar": "missed, with an error in a change of 13% (15% among films), against a bar of 10% and 69% for predicting no change", "least_change_taken_as_resolved": "17%"}}}, "atoms_in_the_cell": {"In": 18, "O": 58, "Sn": 4, "Zn": 23}, "density_g_per_cm3": 6.236, "youngs_modulus_gpa": 94.922, "mean_coordination": 4.756, "mean_bond_length_angstrom": 2.074, "formation_energy_ev_per_atom": -1.666, "bulk_modulus_gpa": 89.318, "shear_modulus_gpa": 35.877, "failures": [], "structure_from_the_learned_potential": {"cubic_cell_side_angstrom": 11.0, "positions_angstrom": {"In": [[10.879, 9.682, 9.765], [3.549, 6.684, 2.092], [10.424, 1.291, 7.508], [8.501, 6.914, 9.863], [8.483, 8.842, 6.921], [2.982, 9.002, 10.708], [7.199, 1.923, 6.261], [2.515, 2.46, 9.763], [3.302, 3.542, 3.994], [6.257, 1.847, 3.435], [6.502, 5.074, 3.993], [0.896, 9.147, 2.397], [7.884, 10.607, 9.534], [8.426, 4.177, 1.079], [7.572, 3.223, 9.202], [2.494, 10.606, 7.865], [9.522, 5.376, 6.722], [0.818, 7.211, 7.899]], "O": [[3.745, 9.931, 6.376], [5.361, 6.505, 8.531], [7.177, 9.984, 0.585], [0.164, 5.068, 7.97], [2.343, 7.4, 9.396], [9.552, 10.497, 8.239], [6.336, 8.587, 6.305], [2.49, 10.319, 1.54], [9.575, 0.193, 10.77], [1.813, 6.371, 6.22], [4.877, 9.356, 4.106], [8.092, 8.512, 2.74], [6.722, 1.31, 9.87], [9.954, 10.848, 2.768], [6.531, 0.191, 7.407], [4.063, 5.404, 0.514], [8.011, 5.329, 8.467], [3.602, 1.374, 8.258], [6.051, 3.437, 7.533], [4.044, 2.097, 0.169], [9.942, 7.408, 6.688], [1.303, 2.256, 0.585], [5.647, 6.829, 2.949], [6.84, 7.046, 0.11], [10.158, 3.327, 2.274], [7.646, 2.119, 1.778], [7.145, 0.237, 4.594], [10.669, 4.799, 5.005], [0.997, 9.225, 7.486], [1.94, 7.649, 1.134], [1.742, 10.555, 9.842], [2.025, 4.924, 2.996], [10.429, 7.63, 9.486], [9.327, 3.272, 10.385], [7.573, 8.616, 8.824], [10.899, 7.401, 3.36], [9.393, 10.106, 5.604], [7.687, 5.658, 5.777], [2.988, 4.223, 8.764], [9.416, 6.092, 0.616], [5.13, 3.712, 2.957], [7.603, 3.128, 4.557], [10.583, 8.837, 0.789], [4.543, 8.544, 1.208], [1.428, 9.905, 4.304], [1.032, 0.697, 6.402], [8.225, 5.278, 2.885], [6.58, 4.162, 10.868], [0.505, 2.255, 8.984], [0.99, 5.037, 10.97], [2.772, 7.334, 3.922], [8.787, 2.553, 7.438], [2.803, 3.409, 5.93], [5.081, 5.694, 5.505], [5.141, 1.591, 5.423], [5.142, 0.668, 2.18], [2.417, 1.84, 3.293], [4.447, 9.71, 9.223]], "Sn": [[5.569, 10.481, 5.702], [6.26, 5.43, 7.155], [6.469, 8.257, 1.591], [1.087, 6.175, 4.379]], "Zn": [[10.892, 4.175, 9.614], [2.97, 8.9, 4.969], [0.206, 9.71, 5.821], [1.676, 0.865, 4.642], [2.79, 1.245, 1.465], [5.573, 5.829, 10.345], [9.261, 6.913, 2.445], [9.478, 1.553, 2.267], [8.568, 10.078, 3.925], [4.915, 3.622, 0.892], [0.298, 6.888, 0.249], [5.328, 7.549, 4.829], [1.982, 4.622, 7.148], [6.358, 0.911, 0.743], [5.566, 8.438, 8.318], [4.225, 2.648, 6.933], [0.936, 3.918, 1.589], [5.173, 0.515, 8.962], [4.147, 10.075, 2.483], [10.662, 1.733, 10.743], [2.688, 5.633, 10.057], [9.06, 9.927, 1.272], [9.335, 3.97, 3.942]]}}, "structure_relaxed_by_dft": {"cubic_cell_side_angstrom": 10.981, "positions_angstrom": {"In": [[10.851, 9.665, 9.742], [3.529, 6.669, 2.09], [10.407, 1.298, 7.486], [8.491, 6.899, 9.853], [8.462, 8.797, 6.896], [2.967, 8.995, 10.701], [7.187, 1.921, 6.259], [2.506, 2.464, 9.746], [3.32, 3.561, 3.998], [6.251, 1.842, 3.431], [6.504, 5.068, 3.982], [0.859, 9.17, 2.391], [7.857, 10.592, 9.491], [8.423, 4.162, 1.081], [7.552, 3.225, 9.184], [2.49, 10.589, 7.858], [9.491, 5.347, 6.706], [0.816, 7.199, 7.884]], "O": [[3.745, 9.913, 6.376], [5.329, 6.498, 8.521], [7.141, 9.963, 0.568], [0.155, 5.058, 7.958], [2.344, 7.4, 9.381], [9.533, 10.488, 8.214], [6.319, 8.552, 6.296], [2.475, 10.309, 1.536], [9.538, 0.192, 10.751], [1.826, 6.361, 6.221], [4.879, 9.343, 4.094], [8.08, 8.5, 2.726], [6.714, 1.321, 9.847], [9.972, 10.79, 2.75], [6.525, 0.185, 7.407], [4.052, 5.388, 0.516], [7.989, 5.325, 8.45], [3.58, 1.377, 8.245], [6.039, 3.434, 7.523], [4.048, 2.087, 0.145], [9.931, 7.377, 6.666], [1.298, 2.249, 0.581], [5.637, 6.806, 2.941], [6.839, 7.033, 0.118], [10.149, 3.306, 2.271], [7.648, 2.105, 1.784], [7.141, 0.236, 4.586], [10.661, 4.797, 4.996], [0.995, 9.212, 7.472], [1.921, 7.648, 1.153], [1.73, 10.548, 9.832], [2.032, 4.931, 2.989], [10.413, 7.609, 9.464], [9.308, 3.257, 10.362], [7.562, 8.592, 8.808], [10.888, 7.406, 3.367], [9.37, 10.08, 5.599], [7.66, 5.684, 5.765], [3.013, 4.213, 8.737], [9.414, 6.066, 0.614], [5.135, 3.705, 2.948], [7.591, 3.133, 4.563], [10.55, 8.815, 0.775], [4.521, 8.519, 1.2], [1.433, 9.905, 4.288], [1.03, 0.7, 6.382], [8.223, 5.264, 2.88], [6.58, 4.156, 10.862], [0.51, 2.257, 8.961], [1.008, 5.018, 10.952], [2.798, 7.317, 3.94], [8.785, 2.58, 7.411], [2.774, 3.385, 5.916], [5.047, 5.647, 5.485], [5.127, 1.585, 5.416], [5.132, 0.668, 2.176], [2.429, 1.867, 3.282], [4.431, 9.707, 9.225]], "Sn": [[5.566, 10.455, 5.694], [6.229, 5.431, 7.14], [6.445, 8.246, 1.591], [1.097, 6.176, 4.382]], "Zn": [[10.87, 4.173, 9.609], [2.959, 8.897, 4.97], [0.208, 9.708, 5.804], [1.689, 0.888, 4.633], [2.796, 1.25, 1.462], [5.566, 5.82, 10.337], [9.259, 6.893, 2.452], [9.484, 1.522, 2.247], [8.558, 10.047, 3.913], [4.915, 3.609, 0.89], [0.303, 6.873, 0.256], [5.286, 7.52, 4.813], [1.957, 4.595, 7.14], [6.356, 0.91, 0.738], [5.546, 8.431, 8.313], [4.212, 2.656, 6.932], [0.945, 3.904, 1.599], [5.146, 0.541, 8.975], [4.128, 10.059, 2.481], [10.643, 1.72, 10.711], [2.69, 5.627, 10.03], [9.018, 9.896, 1.253], [9.331, 3.948, 3.937]]}}, "run_times": ["melt and quench on the learned potential PET-MAD-S 1.6 (with VASP's single points, to correct its pressure), 6 runs (101 to 103 atoms): 2,670 to 4,913 s each on 16 vCPUs (AMD EPYC, Intel Xeon).", "r²SCAN+rVV10 relaxation in VASP, 6 runs (101 to 103 atoms): 886 to 3,236 s each on 16 vCPUs (AMD EPYC, Intel Xeon).", "r²SCAN response to a field in VASP, 4 runs (101 to 103 atoms): 3,193 to 4,622 s each on 16 vCPUs (AMD EPYC, Intel Xeon).", "r²SCAN+rVV10 force constants in VASP, 4 runs (101 to 103 atoms): 1,233 to 2,443 s each on 16 vCPUs (AMD EPYC, Intel Xeon).", "r²SCAN+rVV10 elastic constants in VASP, 6 runs (101 to 103 atoms): 1,987 to 4,929 s each on 16 vCPUs (AMD EPYC, Intel Xeon).", "HSE06 levels in VASP, 4 runs (101 to 103 atoms): 331 to 462 s each on 16 vCPUs (AMD EPYC, Intel Xeon).", "r²SCAN optical spectrum in VASP, 4 runs (101 to 103 atoms): 1,924 to 2,649 s each on 16 vCPUs (AMD EPYC, Intel Xeon).", "r²SCAN response to a field in VASP (again, by damped steps, as the Born charges had missed their sum rule) (103 atoms): 5,948 s on 16 vCPUs (AMD EPYC)."]}